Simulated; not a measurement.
{"formula": "Mg2PdAu", "space_group": "Fm-3m", "property": "Mössbauer parameters", "of": {"nucleus": "197Au"}, "method": {"name": "r²SCAN", "program": "dft", "known_error": "In our tests on ten salts, and no alloy, its splittings missed the measured ones by 0.4 mm/s on average, and by as much where they were small."}, "notes": ["The parameters are for atoms at rest. They are calculated with harder PAW data than usual. Velocities are for the γ ray of 77.3 keV.", "The line was fitted to shifts from −1.47 to +2.45 mm/s, so one outside that range may be further off.", "The values leave out spin–orbit coupling."], "structure": {"cell": {"a": 6.42}, "sites": [["Mg", "8c", 0.25, 0.25, 0.25], ["Pd", "4a", 0, 0, 0], ["Au", "4b", 0.5, 0.5, 0.5]], "relaxed_in": "r²SCAN", "starting_structure": "a calculated one from the Open Quantum Materials Database"}, "values": {"sites": {"Au": {"isomer_shift_mm_per_s": null, "quadrupole_splitting_mm_per_s": 0}}}, "ground_state": {"method": "r²SCAN", "program": "dft", "energy_above_hull_meV_per_atom": 0, "magnetic_order": "none"}, "notes_on_the_results": {"notes": ["At Au the isomer shift comes out as +4.32 mm/s.", "By Löwdin's projections, Au's d orbitals hold 9.82 electrons. These counts move charge from anions to cations, so they compare only between sites with like neighbours, and to about 0.03 electron.", "The isomer shift is against a source in Pt, from the density at the nucleus by a straight line that is fitted to the measured shifts of 12 sites. It misses those by nearly a fifth of their range, so the shift isn't given as a value."]}, "run_times": {"this_property": ["r²SCAN single point with electric field gradients, 2 runs (4 atoms, 800 eV cutoff): 19 s (18×18×18 k-mesh) and 38 s (25×25×25 k-mesh) on 4 vCPUs (AMD EPYC).", "r²SCAN single point (4 atoms, 15×15×15 k-mesh): 9 s on 4 vCPUs (AMD EPYC).", "Together these used 4.4 vCPU-minutes."]}}